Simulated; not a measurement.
{"formula": "Sr3Fe2TiO9", "space_group": "P-3m1", "property": "optical response and colour of a metal", "method": {"name": "r²SCAN+U (U = 2.5 eV on Fe and 1.4 eV on Ti)", "program": "dft", "known_error": "In our tests on 21 metals, its reflectance near 633 nm missed the measured one by 4 percentage points in the median, but by 19 to 28 in copper, TiN and AuAl₂, and in an earlier test by 38 in VN."}, "notes": ["The spectrum is that of independent particles, without local fields or spin–orbit coupling. The free electrons' damping isn't calculated, but taken as 0.1 eV. The transitions between bands are smeared by 0.1 eV, and their lifetimes, which would smooth peaks and dips, are left out.", "A reflectance is a flat surface's at normal incidence, and the colour is that of its mirror reflection in daylight. They and ε are means over polarisations. The film is free-standing and has that mean ε, and the sunlight is AM1.5G. The sphere is far smaller than the wavelength, and a value for a range is a mean over photon energy. The dip is the lowest clear local minimum from 390 to 750 nm, and its place is only rough.", "These are the figures of the magnetic order that is given, and can change much with that order. The plasma energy and colour can be far off if the moments are false.", "The remaining notes are on the crystal's structure and ground state.", "r²SCAN+U can choose the wrong magnetic order, or give one to a crystal that really has none."], "caution": "Some of these results are doubtful; see the notes after them.", "structure": {"cell": {"a": 5.475, "c": 6.697}, "sites": [["Sr", "1a", 0, 0, 0], ["Sr", "2d", "1/3", "2/3", 0.3313], ["Fe", "2d", "1/3", "2/3", 0.8332], ["Ti", "1b", 0, 0, 0.5], ["O", "3e", 0.5, 0, 0], ["O", "6i", 0.1674, 0.8326, 0.6681]], "relaxed_in": "r²SCAN+U (U = 2.5 eV on Fe and 1.4 eV on Ti)", "starting_structure": "a calculated one from the Alexandria database"}, "values": {"unscreened_plasma_energy_of_free_electrons_eV": null, "polarisation_of_plasmon_and_onset": "none, as they are those of the mean ε", "lowest_plasmon_eV": null, "interband_onset_eV": null, "reflectance_percent": {"450 nm": 24, "550 nm": 16, "633 nm": 15, "650 nm": 16}, "permittivity_at_633_nm": {"ε1": 2.7, "ε2": 2.9}, "dip_in_reflectance": {"wavelength_nm": 600, "reflectance_percent": 14}, "interband_ε2": {"0.5 eV": 13, "0.75 eV": 7.4, "1 eV": 10, "1.25 eV": 9.2, "1.5 eV": 6.6, "2 eV": 2.7, "3 eV": 6.3, "5 eV": 3.6}, "colour_CIELAB": {"L*": 47, "a*": 3, "b*": -14, "C*": 15}, "sunlight_absorbed_by_an_opaque_piece_percent": 72, "daylight_through_a_10_nm_film_percent": 75, "width_of_hyperbolic_range_eV": 0.0, "absorption_of_a_small_sphere_in_water_um2_per_um3": {"400 to 700 nm": 11, "700 to 1350 nm": 12}, "mean_interband_ε2_from_800_to_2500_nm": 8.6}, "ground_state": {"method": "r²SCAN+U", "program": "dft", "energy_above_hull_meV_per_atom": 14, "magnetic_order": "ferromagnetic"}, "notes_on_the_results": {"notes": ["In this method it is a semimetal, whose few free carriers depend on how the Fermi level is smeared. Their plasma energy comes out about 1.4 eV (1.4 across c and 1.3 along c), which is too rough to count as a value, and the plasmon gets none either.", "Up to 8 eV, the mean ε₂ of the transitions between bands has local peaks of 11 at 1.1 eV, 7.1 at 3.2 eV, 3.9 at 5.1 eV and 3.1 at 6.1 eV. It is already over 1 at 0.3 eV, the lowest energy that is looked at, so no onset is given.", "Between 0.5 and 5 eV, a small sphere of it in water absorbs with its most prominent peak at 3.68 eV, where its cross-section for each volume is 46 μm² per μm³ and ε is 0.25 + 4.6i for the polarisation that absorbs most. The sphere's plasmon needs ε₁ near −3.5 and a small ε₂.", "From 0.41 eV to 0.64 eV, ε₁ is negative for one polarisation and positive for another. But to count as hyperbolic it has to be larger in size than ε₂ in both, and no such range is 0.05 eV wide. Within that stretch it comes nearest at 0.57 eV, where ε is −4.3 + 11i across c and 3.3 + 8.5i along c.", "The remaining notes are on the crystal's structure and ground state.", "The Fe ions lie on a symmetry axis and, by a rough count from the net moment, may have their d level partly filled, and no run started from a Jahn–Teller distortion that alternates from ion to ion. So r²SCAN+U could have missed a gap that needs such a distortion, or an order of the orbitals or charges.", "The crystal comes out as a metal with its U, which suits insulators: a U favours moments, and an order of charges or orbitals that would open a gap can be missed."]}, "run_times": {"this_property": ["r²SCAN+U single point with independent-particle optics (15 atoms, 486 k-points, 156 bands, k·p interpolation between the k-points, spin-polarised): 76 s on 16 vCPUs (AMD EPYC)."]}}